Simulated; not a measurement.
{"formula": "Mg4Sb2O9", "space_group": "P-3c1", "property": "point defect", "of": {"defect": "interstitial Mg"}, "method": {"name": "HSE06 supercell at one k-point, with the atoms held where r²SCAN left them after a search in PBEsol, and corrected for its size", "program": "VASP 6.6.1, with our DFT code for the band gap and the permittivities, and pydefect 0.10.1 for the correction"}, "notes": ["Charges from +2 to 0 were calculated, in a supercell of 120 atoms whose images lie 10.3 Å apart. There, at one mean-value k-point, away from Γ, VASP relaxed six defect structures with PBEsol, and then, with r²SCAN, the best at each charge that the defect held. A relaxation stops, often at its first step in the second functional, once it is predicted to gain under 4 meV more in the first or 8 meV in the second, and that gain is counted. One that runs out of steps may have up to 50 meV left. The size correction (after Kumagai and Oba) uses a static permittivity of 8.3 to 11.1 by axis.", "Only its likeliest places were calculated, so a lower one may have been missed. Only the nearest neighbours are listed, so longer bonds may be left out.", "The remaining notes are on the crystal's structure and ground state.", "The gap in r²SCAN is typically 20 to 30% too narrow, by our tests."], "caution": "Some of these results are doubtful; see the notes after them.", "values": {"host_band_gap_eV": 4.82, "stable_charges": [2, 1, 0], "further_charges_may_be_stable": true, "transition_levels": [{"charges": "+2/+1", "above_valence_band_eV": 4.2, "below_conduction_band_eV": 0.63}, {"charges": "+1/0", "above_valence_band_eV": null, "below_conduction_band_eV": null}]}, "structure": {"cell": {"a": 5.169, "c": 13.962}, "sites": [["Mg", "4d", "1/3", "2/3", 0.0175], ["Mg", "4d", "1/3", "2/3", 0.3131], ["Sb", "4c", 0, 0, 0.1441], ["O", "6f", 0.2864, 0, 0.25], ["O", "12g", 0.0288, 0.3525, 0.9144]], "relaxed_in": "r²SCAN", "starting_structure": "a calculated one from the Alexandria database"}, "ground_state": {"method": "r²SCAN", "program": "our DFT code", "energy_above_hull_meV_per_atom": 0, "magnetic_order": "none"}, "notes_on_the_results": {"notes": ["VASP then ran HSE06 on two of the defect's structures and on the perfect cell, with the atoms held. Those are the states that were stable in r²SCAN or might become so, and the hybrid hasn't tested any other charge. The valence-band top is the perfect cell's highest level, moved by r²SCAN's step from its k-point to the true top, and the gap of 4.8 eV is HSE06's by our DFT code. These values leave out spin–orbit coupling, which hardly changes the ground state's gap.", "As the Fermi level rises through the gap, the defect's charge goes from +2 to +1, then 0. (+2/+1) lies 4.20 eV above the valence-band top and 0.63 eV below the conduction-band bottom. (+1/0) isn't settled: at a charge of 0, a further electron may well be held like the one before it, but this method can't show by how much. It isn't known whether the defect can turn negative.", "Counting from the valence-band top, the study from r²SCAN's energies, in the same gap, has (+2/+1) at 3.43 eV; (+1/0) not settled. That study's energy at a charge of +1 isn't plain r²SCAN's, whose self-interaction tends to spread a carrier. The trapped electron's energy is taken from its orbital, as calculated in the same structure without that carrier. Not all of that study's levels are settled.", "At a charge of +2, it has 6 O at 2.04 to 2.07 Å and 2 Mg at 2.44 to 2.48 Å. At a charge of +1, with one unpaired electron and 79% of the atoms' spin on one Sb and three O, it has 6 O at 1.98 to 2.09 Å.", "With self-interaction taken out, the study in r²SCAN traps an electron 1.39 eV from the conduction-band bottom, at a charge of +1. Methods can differ by half an eV or more on such a carrier, even on one structure.", "HSE06 often makes so wide a gap too narrow, by a few tenths of an eV or, in the widest, by over 2 eV, so levels may lie further from one edge or both than is given, and one just inside the true gap may be missed."], "on_the_method": {"known_error": "This sort of defect wasn't checked systematically, but donors' levels deeper than 0.1 eV were 0.3 eV from measured ones on average, and anion vacancies' 0.5 eV."}}, "run_times": {"this_property": ["Our DFT code, HSE06 single point (30 atoms, 36 k-points): 46 s on 16 vCPUs (AMD EPYC).", "Our DFT code, r²SCAN single point with band energies (30 atoms, 72 k-points, bands at 4 k-points): 16 s on 4 vCPUs (AMD EPYC).", "Our DFT code, r²SCAN DFPT Γ-point phonons, permittivity and Born charges with their ground state (30 atoms, 36 k-points, further k-points of its own for the field's response): 64 s on 16 vCPUs (AMD EPYC).", "pydefect, finite-size charge corrections, 12 runs: 2 to 5 s each on 4 vCPUs, summing to 35 s.", "Its runs, timed or not, include those on the perfect crystal, and the semilocal search for the defect's structures."]}}